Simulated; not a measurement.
{"formula": "K2MnGeF6", "space_group": "R-3", "property": "band gap", "method": {"name": "HSE06, without phonons or spin–orbit coupling", "program": "dft"}, "notes": ["Whether the gap is direct is judged in the zone of the magnetic cell, which is twice as large as the crystal's primitive cell and folds its bands.", "Excitations within a partly filled d shell can absorb light far below this gap.", "The remaining notes are on the crystal's structure and ground state.", "r²SCAN+U can choose the wrong magnetic order, or give one to a crystal that really has none."], "values": {"band_gap_eV": 4.65, "gap_type": "indirect", "least_direct_gap_eV": 4.86, "sizes_of_the_largest_moments_within_atomic_spheres_μB": {"Mn": 4.25}}, "structure": {"cell": {"a": 6.083, "c": 14.558}, "sites": [["K", "6c", 0, 0, 0.2487], ["Mn", "3a", 0, 0, 0], ["Ge", "3b", 0, 0, 0.5], ["F", "18f", 0.0105, 0.4478, 0.7488]], "relaxed_in": "r²SCAN+U (U = 1.7 eV on Mn)", "starting_structure": "a calculated one from the Alexandria database"}, "ground_state": {"method": "r²SCAN+U", "program": "dft", "energy_above_hull_meV_per_atom": 152, "band_gap_eV": 3.73, "magnetic_order": "antiferromagnetic"}, "notes_on_the_results": {"on_the_method": {"known_error": "We have no test on such salts of divalent manganese, and in our tests on ten ionic halides without moments, to which it gave 4 to 6 eV, HSE06 was 1.1 to 2.6 eV narrower than the measured band gap."}}, "run_times": {"this_property": ["HSE06 single point with band energies (20 atoms, 25 k-points, bands at 4 k-points, spin-polarised): 38 s on 16 vCPUs (AMD EPYC)."]}}